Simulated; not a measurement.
{"formula": "Ge2WF8", "space_group": "P-1", "property": "Bader charges", "method": {"name": "r²SCAN+U+rVV10 (U = 3 eV on W), with Bader's analysis of the density", "program": "our DFT code", "known_error": "In our tests on over 100 crystals, our DFT code's and VASP's mean charges of an element differed by 0.01 e in the median, and by about 0.3 e at most, in perchlorates, where our DFT code's match a calculation with all the electrons."}, "notes": ["A Bader charge is not an oxidation state: in a salt it's usually smaller, and in an alloy it also counts how the atoms share the space.", "Our own script averages the atoms' charges, and gives any maximum of the density on a bond between two like atoms of a non-metal or metalloid to those atoms.", "The values leave out spin–orbit coupling.", "The remaining notes are on the crystal's structure and ground state.", "The magnetic orders were compared without spin–orbit coupling, which is strong on W, and can change which is lowest.", "r²SCAN+U+rVV10 can choose the wrong magnetic order, or give one to a crystal that really has none.", "With a U, an order of the d orbitals can distort a crystal far more than it really does."], "caution": "The crystal's structure or ground state is in some doubt; see the notes after the results.", "structure": {"cell": {"a": 4.687, "b": 5.586, "c": 7.011, "alpha": 107.67, "beta": 103.78, "gamma": 100.91}, "sites": [["Ge", "2i", 0.1662, 0.6741, 0.3876], ["W", "1a", 0, 0, 0], ["F", "2i", 0.0533, 0.634, 0.8652], ["F", "2i", 0.1185, 0.1458, 0.7975], ["F", "2i", 0.1784, 0.3698, 0.522], ["F", "2i", 0.413, 0.1309, 0.1877]], "relaxed_in": "r²SCAN+U+rVV10 (U = 3 eV on W)", "starting_structure": "a calculated one from the Alexandria database"}, "values": {"mean_charges_e": {"Ge": 1.56, "W": 2.75, "F": -0.73}, "mean_basin_volumes_Å3": {"Ge": 18.0, "W": 11.3, "F": 14.0}}, "ground_state": {"method": "r²SCAN+U+rVV10", "program": "our DFT code", "energy_above_hull_meV_per_atom": 37, "magnetic_order": "antiferromagnetic", "kind_of_order_is_decided_in_this_method": false}, "notes_on_the_results": {"notes": ["The basins leave out 2% of the cell, where the density is under 0.001 electrons per bohr³.", "The remaining notes are on the crystal's structure and ground state.", "The crystal's relaxation began in space group C2/m with 11 atoms in the primitive cell, and didn't keep that symmetry.", "The magnetic order is undecided, since the lowest states are too close to rank with confidence.", "The gap depends on the order: in r²SCAN+U+rVV10 and on the same k-points, another state, with a net moment of 2.0 μB per formula unit, has a gap that is 0.14 eV narrower.", "The gap in r²SCAN+U+rVV10 may be too narrow, but a U on Mo or W can also open a gap in a crystal that is really a metal."]}, "run_times": {"this_property": ["Our DFT code, r²SCAN+U+rVV10 single point with Bader charges (22 atoms, 120 k-points, spin-polarised): 42 s on 16 vCPUs (AMD EPYC)."]}}